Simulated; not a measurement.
{"formula": "Ti2Pd9Cu", "space_group": "P4/mmm", "property": "plasma frequency and Fermi velocity", "method": {"name": "r²SCAN", "program": "The DFT code and BoltzTraP2 26.3.1", "known_error": "In our tests on 28 metals, its plasma frequencies missed the measured ones by 13% in the median and were mostly too high, most of all in the magnets Fe and FeSn, at 1.7 and 2.6 times the measured."}, "notes": ["BoltzTraP2 interpolated the bands from 767 irreducible k-points. The sums over the Fermi surface are at 300 K, without spin–orbit coupling. The plasma frequency is Drude's, unscreened. All electrons are taken to have one mean free path λ, which isn't calculated. Correlations that make electrons heavier are left out."], "structure": {"cell": {"a": 3.889, "c": 11.58}, "sites": [["Ti", "2g", 0, 0, 0.3259], ["Pd", "1c", 0.5, 0.5, 0], ["Pd", "2e", 0, 0.5, 0.5], ["Pd", "2h", 0.5, 0.5, 0.3346], ["Pd", "4i", 0, 0.5, 0.1685], ["Cu", "1a", 0, 0, 0]], "relaxed_in": "r²SCAN", "starting_structure": "a calculated one from the Alexandria database"}, "values": {"plasma_frequency_eV": 3.69, "rms_fermi_velocity_1e5_m_per_s": 3.67, "resistivity_times_mean_free_path_1e-16_ohm_m2": 15.2, "lowest_plasma_frequency_eV": 2.38, "highest_plasma_frequency_eV": 4.2, "resistivity_times_mean_free_path_along_best_axis_1e-16_ohm_m2": 12.5, "resistivity_times_mean_free_path_along_worst_axis_1e-16_ohm_m2": 26.5}, "ground_state": {"method": "r²SCAN", "program": "dft", "energy_above_hull_meV_per_atom": 7, "magnetic_order": "none"}, "notes_on_the_results": {"notes": ["The plasma frequency is 4.20 eV in the ab plane and 2.38 along c, with a root mean square of 3.69. On their own k-mesh, these sums have 0.57 states per eV and atom at the Fermi level.", "The resistivity times λ is 12.5 × 10⁻¹⁶ Ω m² in the ab plane and 26.5 along c, with a harmonic mean of 15.2."]}, "run_times": {"this_property": ["r²SCAN single point with band energies (12 atoms, 256 k-points, bands at 56 k-points): 19 s on 4 vCPUs (AMD EPYC).", "r²SCAN single point with band energies, 6 runs (12 atoms, 256 k-points): from 15 s (bands at 126 k-points) to 26 s (bands at 767 k-points) on 16 vCPUs (AMD EPYC), summing to 2.1 min.", "BoltzTraP2, band interpolation and Boltzmann transport, 4 runs (12 atoms, 8 bands): from 4 s (56 irreducible k-points) to 7 s (767 irreducible k-points) on 4 vCPUs (Intel Xeon), summing to 20 s.", "Together these used 37 vCPU-minutes."]}}